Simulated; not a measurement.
{"formula": "KFe3F9", "space_group": "Amm2", "property": "refractive index and optical absorption", "method": {"name": "r²SCAN+U by independent particles, moved to HSE06's gap, without excitons, local fields, phonons or spin–orbit coupling", "program": "dft", "known_error": "We have no test on magnets, and in our tests on 54 other crystals with direct gaps over 1.2 eV, it missed the refractive index measured below the gap by 3% on average."}, "notes": ["In a magnet one shift for all transitions is crude, and those within an ion's own shell, which colour many such crystals, are missing.", "HSE06 can hold up moments and open a false gap in a compound that is really a metal, as many with one d electron or a mixed valence are.", "The onsets share the error of HSE06's gap. In our tests on 44 magnetic insulators of 3d metals, HSE06 missed the measured gap, mostly an edge of absorption, by 0.7 eV on average, and was usually too wide.", "The remaining notes are on the crystal's structure and ground state.", "In our tests on five chlorides and bromides, the gap in r²SCAN with a U was up to 1.5 eV too narrow. We have tested no fluoride, whose gap may be several eV too narrow.", "r²SCAN+U can choose the wrong magnetic order, or give one to a crystal that really has none.", "With a U, an order of the d orbitals can distort a crystal far more than it really does."], "caution": "Some of these results are doubtful; see the notes after them.", "values": {"refractive_index_at_long_wavelengths": 1.54, "electronic_permittivity": 2.38, "refractive_index_at_589_nm": 1.6, "refractive_index_at_589_nm_by_polarisation": {"along a": 1.54, "along b": 1.67, "along c": 1.58}, "birefringence_at_long_wavelengths": 0.06, "birefringence_at_589_nm": 0.131, "abbe_number": null, "onset_of_direct_absorption_at_1_per_μm_eV": 1.29, "onset_above_band_gap_eV": 0.11, "onset_of_direct_absorption_at_10_per_μm_eV": 3.38, "direct_absorption_at_589_nm_per_μm": 0.32, "efficiency_of_an_ideal_solar_cell_0.5_μm_thick_by_direct_absorption_percent": 6.3}, "structure": {"cell": {"a": 3.902, "b": 12.989, "c": 7.627}, "sites": [["K", "2a", 0, 0, 0], ["Fe", "2b", 0.5, 0, 0.3965], ["Fe", "4e", 0.5, 0.2485, 0.6402], ["F", "2a", 0, 0, 0.3682], ["F", "4d", 0, 0.2456, 0.1383], ["F", "4e", 0.5, 0.1042, 0.1728], ["F", "4e", 0.5, 0.1056, 0.6014], ["F", "4e", 0.5, 0.2209, 0.8897]], "relaxed_in": "r²SCAN+U (U = 2.5 eV on Fe)", "starting_structure": "a guess, made by putting other elements into a known structure and scaling its cell"}, "ground_state": {"method": "r²SCAN+U", "program": "dft", "energy_above_hull_meV_per_atom": 19, "magnetic_order": "antiferromagnetic"}, "notes_on_the_results": {"notes": ["Every transition is moved up by 0.58 eV, which makes the least direct gap 1.18 eV, as in HSE06. That is also its band gap, to within 0.02 eV.", "The transition across r²SCAN+U's least direct gap is forbidden or nearly so: its Kane energy 2|p|²/m is under 0.01 eV. No transition at that point up to 3.0 eV higher has a mean Kane energy of 1 eV.", "Some polarisation reaches 1 per μm at 1.27 eV, but from 1.36 to 2.23 eV none does, and only at 4.06 eV do they all. By axis, it is first reached at 4.06 eV along a, 1.27 eV along b and 1.28 eV along c. In between, the strongest absorption falls back to 0.00 per μm, at 1.51 eV.", "Up to 8 eV, the mean ε₂, smoothed by 0.1 eV, has peaks of 0.38 at 2.4 eV, 0.52 at 3.4 eV, 0.84 at 4.5 eV and 2.4 at 6.1 eV.", "Light of 589 nm lies above the direct gap, so the index there is the real part of a complex one, which we haven't tested and which can change fast with the wavelength. The mean index doesn't rise from 656 nm to 486, where it is 1.58 and 1.46, so it has no Abbe number.", "Sunlight (AM1.5G) offers 41.3 mA/cm² above the band gap of 1.17 eV, of which a film 500 nm thick on a mirror, with no reflection at its front, absorbs 8.2. With only the radiative loss of a perfect absorber with that gap, a film's efficiency would be 6.3%.", "A weaker band lies below the main absorption, and the onset at 1 per μm may be either's.", "The remaining notes are on the crystal's structure and ground state.", "The crystal's relaxation began in space group P6/mmm with 13 atoms in the primitive cell, and didn't keep that symmetry."]}, "run_times": {"this_property": ["HSE06 single point with band energies (26 atoms, 16 k-points, bands at 4 k-points, spin-polarised): 2.8 min on 16 vCPUs (Intel Xeon).", "r²SCAN+U single point with independent-particle optics (26 atoms, 5×5×5 k-mesh, 231 bands, k·p interpolation between the k-points, spin-polarised): 3.9 min on 16 vCPUs (Intel Xeon).", "r²SCAN+U single point with independent-particle optics (26 atoms, 5×5×5 k-mesh, 1 k-point for the optics, 64 empty bands, spin-polarised): 68 s on 16 vCPUs (Intel Xeon).", "Together these used 2.1 vCPU-hours."]}}